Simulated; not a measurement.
{"formula": "CdBrCl", "space_group": "P3m1", "property": "Bader charges", "method": {"name": "r²SCAN+rVV10, with Bader's analysis of the density", "program": "our DFT code", "known_error": "In our tests on over 100 crystals, our DFT code's and VASP's mean charges of an element differed by 0.01 e in the median, and by about 0.3 e at most, in perchlorates, where our DFT code's match a calculation with all the electrons."}, "notes": ["A Bader charge is not an oxidation state: in a salt it's usually smaller, and in an alloy it also counts how the atoms share the space.", "Our own script averages the atoms' charges, and gives any maximum of the density on a bond between two like atoms of a non-metal or metalloid to those atoms.", "The remaining notes are on the crystal's structure and ground state.", "The gap of a halide in r²SCAN+rVV10 is typically 25 to 35% too narrow, by our tests."], "values": {"mean_charges_e": {"Cd": 1.15, "Br": -0.53, "Cl": -0.62}, "mean_basin_volumes_Å3": {"Cd": 16.4, "Br": 33.7, "Cl": 29.7}}, "structure": {"cell": {"a": 3.908, "c": 6.05}, "sites": [["Cd", "1a", 0, 0, 0], ["Br", "1b", "1/3", "2/3", 0.2634], ["Cl", "1c", "2/3", "1/3", 0.7672]], "relaxed_in": "r²SCAN+rVV10", "starting_structure": "a calculated one from the Alexandria database"}, "ground_state": {"method": "r²SCAN+rVV10", "program": "our DFT code", "energy_above_hull_meV_per_atom": 7, "magnetic_order": "none"}, "run_times": {"this_property": ["Our DFT code, r²SCAN+rVV10 single point with Bader charges (3 atoms, 576 k-points): 9 s on 4 vCPUs (Intel Xeon)."]}}